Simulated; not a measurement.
{"what": "Modifying a surface, as before an etch: added HF, on bare Cu₂O(111)", "coverage": "18 HF molecules in the cell, which is 14.5 per nm², or 9/2 for each (1×1) cell of the unreconstructed face", "series": "The coverage changes, through 1, 3, 6, 9, 12 and 18 in the cell.", "method": "Plane-wave PAW DFT in our DFT code, with a smooth cutoff centred on 570 eV, a Γ-centred 2×2 mesh, a dipole correction, and Gaussian smearing of 0.02 eV, extrapolated to zero. Slabs and gases were relaxed in r²SCAN+rVV10. RPBE, rev-vdW-DF2 and HSE06 are single points on the r²SCAN+rVV10 structures and lattice, and of those only rev-vdW-DF2 has dispersion. The cell keeps the untreated lattice, so a modified layer can be strained. Energies have no zero-point, thermal or spin–orbit terms, and none is a barrier. Each slab's energy had a search for lower electronic states, spin-polarised ones included (a lighter one in HSE06). Each gas is the lowest of a few shapes, in each functional's own lowest spin, which needn't be the measured ground state.", "starting_surface": "Cu₆₄O₃₂, over 124.0 Å². The slab was cut from the bulk crystal, with 4 trilayers, of which the lowest 2 are held. Its back is bare and relaxed. This is the stoichiometric face, whose singly bonded Cu have sunk sideways, 1.6 Å from their sites, and move easily. A face without them may be more stable, and wasn't tried.", "search": "Basin hopping with short anneals, on the learned potentials PET-MAD-XS and PET-MAD-S (1.6), which have no spin, tried 11,805 structures, with the added atoms on the surface, in its bonds and beneath it. From the lowest, 400 more were tried on another learned potential. The lowest structures with other added elements were also tried here, first on a learned potential. The surface's own atoms could move, but none was added or lost. A structure didn't count if a molecule had come off (but for a hydride that hydrogen bonds hold), if two like added atoms had bonded, if one lay among the held atoms, or if it stood over 6 Å above the starting top. DFT calculated 20 of them and relaxed 17, with PET-MAD-S choosing the optimiser's steps. DFT ranked them without spin, apart from the few that had a search for lower states, and then tried 8 of the others again with spin. The lowest in this cell needn't be the real surface's form, nor one that it can reach.", "known_errors": "This surface's values haven't been checked against measurements. On elemental metals, r²SCAN+rVV10 overbound 14 measured adatoms by a mean 12% of their bonds (0.41 eV), and RPBE erred by 5%. Against nine measured enthalpies of reactions among main-group gases, the bare electronic energies were off by a mean 2% (0.16 eV) in r²SCAN+rVV10, 8% in RPBE, 5% in rev-vdW-DF2 and 2% in HSE06. Against four of tungsten's fluorides, which also lack spin–orbit coupling, r²SCAN+rVV10 overbound by a mean 7% (0.9 eV). Removal energies haven't been checked against measurements, and aren't etch rates. They can jump by several eV between coverages, with how well the hole heals. Of about 1,600 whose remaining atoms another calculation also reached, a fifth were over 10% lower with the rest in its lowest known form. RPBE's removal energies can be far below the others'. In one test each on Si, TiN and HfO₂, relaxing the slabs in RPBE at its own volume raised them by 1, 5 and 19% (up to 0.65 eV), which closed under a fifth of that difference. A second search, twice as hard and from another seed, ended over 0.05 eV a cell above or below the first in 3 of 78 plain overlayers, and in 33 of 76 rebuilt layers. Those 33 differed by a median 3% of the mean reaction energy (0.04 eV), and four by over 10%. On the same structures and one k-point, VASP differed from our DFT code by a mean 0.7% in both 173 reaction energies (0.01 eV) and 100 removal energies (0.03 eV). Lower structures can still have been missed. A rebuilt layer's shift of levels depends on the structure that its search ended in, which all the methods share. In 76 such layers a second search moved it by a mean 22% (0.24 eV) in r²SCAN+rVV10, and by up to 2 eV, with a change of sign. It moved 78 plain overlayers' shifts by a mean 4%, and seven of those by 0.05 to 0.5 eV. ", "doubts": ["Some of these results are doubtful; see the notes after them."], "lowest_structure_in_r²SCAN+rVV10": "Back bonds broken in the cell: 11. Added atoms that lie beneath a neighbour, other than H on N, O or a halogen: 0. Atoms other than H, N, O, S and halogens that lie over 1.2 Å from the starting places that they best match: 2 Cu (up to 1.5 Å). Still whole: 8 of the 18 HF. New bonds among the surface's own atoms: 16 Cu–Cu. Formed, and still on the surface: 2 H₃O⁺.", "reaction_energies_eV (negative is downhill)": [{"reaction": "HF(g) → HF(surface, split or whole)", "mean_from_the_starting_surface": {"r²SCAN+rVV10": -0.82, "RPBE": -0.32, "rev-vdW-DF2": -0.65, "HSE06": -0.49}, "methods_on_its_sign": "they agree", "mean_from_12_to_18_in_the_cell": {"r²SCAN+rVV10": -0.61, "RPBE": 0.11, "rev-vdW-DF2": -0.33, "HSE06": 0.16}}], "taking_off_an_atom": {"about": "The energy to take one atom of the surface into the gas, alone or with ligands from within 5 Å. PET-MAD-S ranked up to 12 unlike atoms that have enough within that reach, mostly with only their own and the nearest others, and DFT relaxed what the easiest of those left behind. That had no further search, so each value is an upper bound on its reaction's energy in this cell. A lone atom was taken from a modified site. Bonds and moves are net changes, since a like atom can drop into the hole. Only these products were tried.", "from_this_surface": [{"leaves_as": "CuF(g)", "its_unpaired_electrons_in_r²SCAN+rVV10": 0, "energy_eV": {"r²SCAN+rVV10": 3.68, "RPBE": 1.79, "rev-vdW-DF2": 2.82, "HSE06": 2.27}, "methods_on_the_sign": "they agree", "bonds_cut": {"Cu–Cu": 4, "Cu–O": 1, "Cu–F": 3, "F–H": 1}, "net_bonds_gained_by_the_rest": {"Cu–F": -1}, "its_ligands": "It had 1 of its 1 ligand, but by the net change it left 1 of those behind, and took 1 from other atoms.", "atoms_tried": 8, "largest_move_of_the_rest_Å": 2.64, "doubts": ["Some of these results are doubtful; see the notes after them."], "notes_on_the_results": {"doubts": ["It has little or no gap in r²SCAN+rVV10, and the mesh was chosen for a slab with one."]}}, {"leaves_as": "H₂O(g)", "its_unpaired_electrons_in_r²SCAN+rVV10": 0, "energy_eV": {"r²SCAN+rVV10": 0.98, "RPBE": 0.59, "rev-vdW-DF2": 1.03, "HSE06": 0.62}, "methods_on_the_sign": "they agree", "bonds_cut": {"Cu–O": 3, "F–H": 1}, "net_bonds_gained_by_the_rest": {"Cu–F": 3}, "its_ligands": "It had 1 of its 2 ligands, and took 1 from other atoms.", "atoms_tried": 4, "largest_move_of_the_rest_Å": 2.74, "doubts": ["Some of these results are doubtful; see the notes after them."], "notes_on_the_results": {"doubts": ["It has little or no gap in r²SCAN+rVV10, and the mesh was chosen for a slab with one."]}}]}, "the_modified_layer": {"about": "All in r²SCAN+rVV10, as means over each group. For the surface's own atoms, two numbers are the values before and after the modification. Bonds are judged by distance. A back bond joins two of the starting surface's atoms, other than H and terminal groups, and counts as broken once it's 25% longer or another atom has gone into it. ICOHP (more negative for a stronger covalent bond, and not a bond energy) and the bond order ICOBI come from our DFT code's own, still provisional projection, and compare only between bonds of the same elements. Bader's charges are left out where their basins are in doubt. Löwdin's depend on the projection, and show only trends.", "added_atoms": [{"atoms": "6 F, bonded to 1 H", "height_over_those_Å": 0.37, "Bader_charge_e": -0.77, "Löwdin_charge_e": -0.45, "F–H": {"length_Å": 1.023, "range_Å": [0.99, 1.09], "ICOHP_eV": -7.7, "ICOBI": 0.52}}, {"atoms": "4 F, bonded to 3 Cu", "height_over_those_Å": 0.98, "Bader_charge_e": -0.75, "Löwdin_charge_e": -0.69, "F–Cu": {"length_Å": 2.065, "range_Å": [2.02, 2.12], "ICOHP_eV": -1.12, "ICOBI": 0.12}}, {"atoms": "4 F, bonded to 1 Cu", "height_over_those_Å": 1.67, "Bader_charge_e": -0.75, "Löwdin_charge_e": -0.59, "F–Cu": {"length_Å": 1.904, "ICOHP_eV": -2.0, "ICOBI": 0.22}}, {"atoms": "2 F, bonded to 1 Cu and 1 H", "height_over_those_Å": 1.2, "Bader_charge_e": -0.78, "Löwdin_charge_e": -0.49, "F–Cu": {"length_Å": 2.453, "ICOHP_eV": -0.46, "ICOBI": 0.05}, "F–H": {"length_Å": 0.958, "ICOHP_eV": -8.94, "ICOBI": 0.61}}, {"atoms": "2 F, bonded to 3 Cu and 1 H", "height_over_those_Å": 0.77, "Bader_charge_e": -0.79, "Löwdin_charge_e": -0.61, "F–Cu": {"length_Å": 2.325, "range_Å": [2.16, 2.45], "ICOHP_eV": -0.61, "ICOBI": 0.06}, "F–H": {"length_Å": 1.201, "ICOHP_eV": -4.85, "ICOBI": 0.34}}, {"atoms": "10 H, bonded to 1 O", "height_over_those_Å": 0.18, "Bader_charge_e": 0.67, "Löwdin_charge_e": 0.42, "H–O": {"length_Å": 1.0, "range_Å": [0.98, 1.03], "ICOHP_eV": -8.82, "ICOBI": 0.68}}, {"atoms": "6 H, bonded to 1 F", "height_over_those_Å": -0.16, "Bader_charge_e": 0.75, "Löwdin_charge_e": 0.47, "H–F": {"length_Å": 0.979, "ICOHP_eV": -8.53, "ICOBI": 0.58}}, {"atoms": "2 H, bonded to 2 F", "height_over_those_Å": 0.09, "Bader_charge_e": 0.73, "Löwdin_charge_e": 0.45, "H–F": {"length_Å": 1.146, "range_Å": [1.09, 1.2], "ICOHP_eV": -5.65, "ICOBI": 0.39}}], "lowest_and_highest_added_atom_over_the_starting_top_Å": [0.03, 2.91], "mean_distance_to_the_nearest_like_added_atom_Å": {"H": 1.98, "F": 2.51}, "the_surface's_atoms": [{"atoms": "10 Cu, bonded to 1 F of the added atoms", "rise_Å": -0.23, "Bader_charge_e": [0.64, 0.61], "change_of_Löwdin_charge_e": -0.03, "back_bonds_an_atom": {"before": 4.0, "kept": 3.5, "broken": 0.5, "new": {"Cu": 1.7}}, "kept_back_bonds": {"to": "Cu, O", "length_Å": [2.309, 2.34], "ICOHP_eV": [-1.78, -1.47], "ICOBI": [0.247, 0.191]}}, {"atoms": "4 Cu, bonded to 2 F of the added atoms", "rise_Å": 0.05, "Bader_charge_e": [0.47, 0.7], "change_of_Löwdin_charge_e": 0.2, "size_of_the_Hirshfeld_moment_μB": [0, 0.18], "back_bonds_an_atom": {"before": 5.0, "kept": 3.8, "broken": 1.2, "new": {"Cu": 1.2}}, "kept_back_bonds": {"to": "Cu, O", "length_Å": [2.49, 2.601], "ICOHP_eV": [-1.21, -0.97], "ICOBI": [0.187, 0.135]}}, {"atoms": "2 Cu, bonded to 3 F of the added atoms", "rise_Å": 0.6, "Bader_charge_e": [0.32, 0.95], "change_of_Löwdin_charge_e": 0.52, "size_of_the_Hirshfeld_moment_μB": [0, 0.35], "back_bonds_an_atom": {"before": 5.0, "kept": 5.0}, "kept_back_bonds": {"to": "Cu, O", "length_Å": [2.476, 2.707], "ICOHP_eV": [-1.09, -0.88], "ICOBI": [0.183, 0.146]}}, {"atoms": "4 O, bonded to 1 H of the added atoms", "rise_Å": -0.28, "Bader_charge_e": [-1.08, -1.2], "change_of_Löwdin_charge_e": 0.11, "back_bonds_an_atom": {"before": 3.0, "kept": 3.0}, "kept_back_bonds": {"to": "Cu", "length_Å": [1.8, 1.928], "ICOHP_eV": [-3.27, -2.17], "ICOBI": [0.43, 0.247]}}, {"atoms": "2 lifted O, bonded to 3 H of the added atoms", "rise_Å": 3.63, "Bader_charge_e": [-1.14, -1.24], "change_of_Löwdin_charge_e": 0.49, "back_bonds_an_atom": {"before": 4.0, "kept": 0.0, "broken": 4.0}}], "broken_back_bonds_in_the_cell": 11, "held_by_hydrogen_bonds_alone": {"H₃O⁺": 2, "HF": 4}, "the_cell's_net_and_summed_absolute_moments_μB": {"after": [-0.0, 2.1]}}, "levels_eV": {"about": "The edges are the highest filled and lowest empty levels on the mesh, from the vacuum over the top face. The whole slab's are often states of its untreated back, so the upper half's take only levels with a third or more of their weight above about the starting slab's middle, and can jump by 1 eV or more as a level crosses that share. They are a thin slab's, which may be surface states, and aren't the bulk's ionisation energy or electron affinity.", "edges": {"r²SCAN+rVV10": {"before": {"whole_slab": [-5.18, -4.31], "upper_half": [-5.18, -4.31]}, "after": "little or no gap, with the Fermi level at -5.85"}, "HSE06": {"before": {"whole_slab": [-5.82, -3.77], "upper_half": [-5.82, -3.77]}, "after": {"whole_slab": [-6.45, -6.07], "upper_half": [-6.45, -6.07]}}}, "rise_of_the_vacuum_level_over_the_held_atoms'_potential": {"r²SCAN+rVV10": 0.98, "RPBE": 1.03, "rev-vdW-DF2": 1.0, "HSE06": 1.31}}, "other_structures": {"others_that_r²SCAN+rVV10_relaxed_to_within_0.01_to_0.2_eV_a_cell": 6, "some_with_other_sites_or_bonds (which needn't be the next lowest)": [{"r²SCAN+rVV10_energy_above_this_one_eV_a_cell": 0.0, "added_atoms": "10 H bonded to 1 O; 6 F bonded to 1 H; 6 H bonded to 1 F; 4 F bonded to 1 Cu; 4 F bonded to 3 Cu; 2 F bonded to 1 Cu and 1 H; 2 F bonded to 3 Cu and 1 H; 2 H bonded to 2 F. Broken bonds of the surface's own: 12. New ones: 16."}, {"r²SCAN+rVV10_energy_above_this_one_eV_a_cell": 0.03, "added_atoms": "14 F bonded to 1 H; 14 H bonded to 1 F; 4 F bonded to 1 Cu; 4 H bonded to 1 O. Broken bonds of the surface's own: 4. New ones: 12."}]}, "structure": {"about": "Relaxed in r²SCAN+rVV10, in Cartesian Å, and without its 48 deepest atoms.", "cell": [[11.965, 0.0, 0.0], [-5.982, 10.362, 0.0], [0.0, 0.0, 28.0]], "added": ["F 2.10 4.81 13.48", "F 5.09 9.99 13.48", "H 0.78 4.79 13.05", "H 3.77 9.97 13.05", "H 7.04 2.18 12.95", "H -1.93 7.36 12.95", "H 8.36 1.24 12.89", "H -0.62 6.42 12.89", "F 2.83 10.06 12.77", "F -0.17 4.88 12.77", "H 2.76 4.94 12.75", "H 5.75 10.12 12.75", "F 5.60 2.39 12.67", "F -3.37 7.57 12.67", "H -0.51 8.00 12.43", "H 8.46 2.82 12.43", "F 1.34 2.40 12.12", "F 4.33 7.58 12.12", "H 1.11 1.47 12.09", "H 4.10 6.65 12.09", "H 5.10 1.69 12.00", "H -3.88 6.87 12.00", "F 0.70 0.03 11.76", "F 3.69 5.21 11.76", "F 8.95 3.80 11.51", "F -0.02 8.98 11.51", "H 5.86 3.57 11.35", "H -3.12 8.75 11.35", "H 2.54 9.26 11.17", "H -0.45 4.08 11.17", "F 7.53 6.23 11.16", "F 4.54 1.05 11.16", "F 10.38 1.13 10.62", "F 1.40 6.31 10.62", "F 7.20 1.17 10.60", "F -1.77 6.35 10.60"], "others": ["O -0.93 7.34 13.09", "O 8.05 2.16 13.09", "O 5.89 3.72 10.38", "O -3.08 8.90 10.38", "O 2.58 9.12 10.20", "O -0.41 3.93 10.20", "Cu 8.76 4.91 9.99", "Cu -0.21 10.09 9.99", "Cu 0.12 0.17 9.94", "Cu 3.11 5.35 9.94", "Cu 2.71 0.32 9.82", "Cu 5.71 5.50 9.82", "Cu 4.13 8.22 9.76", "Cu 1.14 3.04 9.76", "Cu 4.27 3.02 9.74", "Cu -4.71 8.20 9.74", "Cu 10.04 2.83 9.56", "Cu 1.07 8.01 9.56", "Cu -1.52 8.03 9.52", "Cu 7.45 2.85 9.52", "O 5.67 7.31 9.44", "O 2.68 2.12 9.44", "Cu 8.77 0.58 9.41", "Cu -0.20 5.76 9.41", "O 8.71 5.60 8.22", "O 5.72 0.42 8.22", "O 2.74 5.56 8.09", "O 11.71 0.38 8.09", "Cu -0.21 7.41 7.69", "Cu 8.76 2.23 7.69", "Cu 2.76 2.09 7.64", "Cu 5.75 7.27 7.64", "Cu 7.27 4.62 7.56", "Cu -1.70 9.80 7.56", "Cu -3.17 7.32 7.54", "Cu 5.80 2.14 7.54", "Cu 1.25 9.91 7.53", "Cu -1.75 4.73 7.53", "Cu 4.28 4.69 7.51", "Cu -4.69 9.87 7.51", "Cu 2.67 7.32 7.49", "Cu -0.32 2.14 7.49", "Cu 4.17 9.94 7.48", "Cu 1.18 4.76 7.48", "O 5.77 3.83 6.76", "O -3.20 9.01 6.76", "O 2.70 9.04 6.75", "O -0.29 3.86 6.75"]}, "notes_on_the_results": {"doubts": ["It has little or no gap in r²SCAN+rVV10, and the mesh was chosen for a slab with one."]}, "run_times": ["r²SCAN+rVV10 relaxation of the starting surface in our DFT code, with other functionals' single points (96 atoms): 4,288 s on 16 vCPUs (Intel Xeon).", "r²SCAN+rVV10 relaxations of a gas in our DFT code, with other functionals' single points, 3 runs (2 to 3 atoms): 533 to 1,851 s each on 8 vCPUs (AMD EPYC, Intel Xeon).", "r²SCAN+rVV10 relaxations with the treatment undone, in our DFT code (96 atoms): 680 s on 16 vCPUs (AMD EPYC 9755).", "HSE06 single points in our DFT code, from r²SCAN+rVV10's states (96 atoms): 1,711 s on 32 vCPUs (AMD EPYC).", "basin hopping on the learned potentials PET-MAD-XS and PET-MAD-S (1.6), 2 runs (132 atoms): 3,476 to 3,523 s each on 16 vCPUs (AMD EPYC, Intel Xeon).", "random changes to structures, with no calculation, 2 runs: 7 to 9 s each on 4 vCPUs (Intel Xeon).", "relaxations with a learned potential, and not DFT, 3 runs (132 atoms): 2 to 71 s each on one shared H100.", "r²SCAN+rVV10 relaxations of a coverage's candidates in our DFT code, with other functionals' single points, 2 runs (132 atoms): 9,182 to 10,748 s each on 16 vCPUs (AMD EPYC).", "r²SCAN+rVV10 relaxations of the surfaces that products leave behind, in our DFT code, with other functionals' single points (130 atoms): 12,997 s on 32 vCPUs (AMD EPYC).", "HSE06 single points in our DFT code, from r²SCAN+rVV10's states (132 atoms): 220 s on one H100."]}